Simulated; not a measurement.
{"formula": "BaYCuTe2Se", "space_group": "Cmcm", "property": "point defect", "of": {"defect": "Nd on Y's site"}, "method": {"name": "r²SCAN+rVV10 supercell at one k-point, searched from several starting structures in PBEsol, corrected for its size, and set against HSE06's band edges, with the 4f electrons of Nd held in the core, as many as Nd³⁺ has", "program": "VASP 6.6.1, with our DFT code for the band edges and the permittivity, and pydefect 0.10.1 for the correction", "known_error": "This sort of defect wasn't checked systematically, but donors' levels deeper than 0.1 eV were 0.4 eV from measured ones on average, and anion vacancies' 0.6 eV; any level at which the 4f shell of Nd gains or loses an electron is missing, and so is any charge that needs one; formation energies were 0.5 eV off for Schottky and Frenkel pairs, nearly all in halides, and a like calculation of neutral oxygen vacancies was 0.8 eV off."}, "notes": ["Charges from +2 to −2 were calculated, in a supercell of 48 atoms whose images lie 9.8 Å apart. There, at one mean-value k-point, away from Γ, VASP relaxed 15 defect structures with PBEsol, and then, with r²SCAN+rVV10, the best at each charge that the defect held. A relaxation stops, often at its first step in the second functional, once it is predicted to gain under 4 meV more in the first or 8 meV in the second, and that gain is counted. One that runs out of steps may have up to 50 meV left. The size correction (after Kumagai and Oba) uses a static permittivity of 13.5 to 15.3 by axis.", "The 4f electrons of Nd are held in the core, so any band edge, level or trapping that they would bring is left out.", "An electron that might trap itself beside it wasn't sought. Only the nearest neighbours are listed, so longer bonds may be left out.", "The remaining notes are on the crystal's structure and ground state.", "r²SCAN+rVV10 puts Cu's and Ag's filled d levels too high, so such a compound's gap is typically 0.6 to 1.1 eV too narrow, and can close.", "With spin–orbit coupling a gap in r²SCAN+rVV10 is usually too narrow, so it needn't be nearer the real one than the gap without."], "values": {"host_band_gap_eV": 1.27, "stable_charges": [0], "transition_levels": [], "formation_energy_with_fermi_level_at_valence_band_top_eV": {"0": 0.1}, "formation_energy_with_fermi_level_in_mid_gap_eV": 0.1, "growth_for_these_energies": {"favours_the_defect": "most", "chemical_potentials_from_elements_at_0_K_eV": {"Nd": -4.06, "Y": -4.06}, "in_equilibrium_with": ["solid BaYCuSe₃ from the Materials Project", "solid BaNdCuTe₃ (structure by analogy)"]}}, "structure": {"cell": {"a": 4.327, "b": 14.663, "c": 10.849}, "sites": [["Ba", "4c", 0, 0.2693, 0.25], ["Y", "4a", 0, 0, 0], ["Cu", "4c", 0, 0.5293, 0.25], ["Te", "8f", 0, 0.3595, 0.5609], ["Se", "4c", 0, 0.9383, 0.25]], "relaxed_in": "r²SCAN+rVV10", "starting_structure": "a calculated one from the Open Quantum Materials Database"}, "ground_state": {"method": "r²SCAN+rVV10", "program": "our DFT code", "energy_above_hull_meV_per_atom": 0, "magnetic_order": "none"}, "notes_on_the_results": {"notes": ["Aligned by the mean electrostatic potential, HSE06's valence-band top lies 0.40 eV below r²SCAN+rVV10's, and its conduction-band bottom 0.06 eV above r²SCAN+rVV10's, whose gap is 0.80 eV with the supercell's settings. These values leave out spin–orbit coupling, which narrows the ground state's gap by 0.14 eV. Unless it is said below, a deep level stays put while those edges move, so its depth changes by that edge's shift.", "The defect is neutral at every Fermi level, with no level in the gap.", "At a charge of 0, it has 2 Se at 2.92 Å, 4 Te at 3.12 Å and 4 Cu at 3.49 Å, where Y had 2 Se at 2.86 Å, 4 Te at 3.06 Å and 4 Cu at 3.50 Å."]}, "run_times": {"this_property": ["Our DFT code, r²SCAN single point, 2 runs (12 atoms): 13 s (48 k-points) and 18 s (120 k-points) on 4 vCPUs (AMD EPYC).", "Our DFT code, r²SCAN single point with band energies (12 atoms, 80 k-points, bands at 71 k-points): 13 s on 16 vCPUs (AMD EPYC).", "Our DFT code, r²SCAN single point with band energies (12 atoms, 80 k-points, bands at 15 k-points): 19 s on 4 vCPUs (AMD EPYC).", "Our DFT code, HSE06 single point with band energies (12 atoms, 60 k-points, bands at 2 k-points): 3.5 min on 16 vCPUs (Intel Xeon).", "Our DFT code, HSE06 single point (12 atoms, 60 k-points): 2.0 min on 16 vCPUs (Intel Xeon).", "Our DFT code, r²SCAN single point with band energies (12 atoms, 81 k-points, bands at 4 k-points): 17 s on 4 vCPUs (Intel Xeon).", "Our DFT code, r²SCAN DFPT Γ-point phonons, permittivity and Born charges with their ground state (12 atoms, 80 k-points, 240-point k-mesh for the density and further k-points of its own for the field's response): 2.9 min on 16 vCPUs (Intel Xeon).", "pydefect, finite-size charge corrections, 13 runs: 2 to 4 s each on 4 vCPUs (AMD EPYC), summing to 30 s.", "Its runs, timed or not, include those on the perfect crystal, and any on an element, but not those behind its hull of competing phases."]}}